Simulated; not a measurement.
{"formula": "KCu2H3P2O8F2", "space_group": "C2/m", "property": "dielectric response", "method": {"name": "PBEsol+U (U = 7 eV on Cu) perturbation theory, at 0 K, in its magnetic order", "program": "dft", "known_error": "In our tests of PBEsol on magnetic insulators, nearly all with a U, the electronic permittivity was typically 17% above the measured one (17 crystals, whose mean errors ran from 5 to 40%), and the static one typically 15% off, mostly too high, and at worst by about 43% (19, many measured at room temperature), but no tested crystal was molecular or hydrogen-bonded."}, "notes": ["The indices and the reflectance, at normal incidence, hold well below the gap and above the vibrations, and the polarisability is by Clausius and Mossotti's relation. A single permittivity is a mean over directions, and the single index and the reflectance follow from the mean electronic permittivity. The principal indices are listed lowest first, and the birefringence is their spread.", "Tensors have x along a and y in the plane of a and b, and a Born tensor is that of the atom at its site's listed position, with a row for each direction of the field. An element's sites are numbered in the structure's order.", "The listed frequencies are harmonic, at Γ and transverse, with each degenerate set given once, and a negative one is imaginary. Stability away from Γ wasn't calculated.", "The remaining notes are on the crystal's structure and ground state.", "r²SCAN can choose the wrong magnetic order, or give one to a crystal that really has none."], "caution": "Some of these results are doubtful; see the notes after them.", "structure": {"cell": {"a": 9.084, "b": 6.35, "c": 7.827, "beta": 118.35}, "sites": [["K", "2a", 0, 0, 0], ["Cu", "4f", 0.25, 0.25, 0.5], ["H", "2c", 0, 0, 0.5], ["H", "4i", 0.1974, 0, 0.7076], ["P", "4i", 0.4352, 0, 0.2389], ["O", "4i", 0.151, 0, 0.5678], ["O", "4i", 0.3133, 0, 0.3176], ["O", "8j", 0.0357, 0.2988, 0.2717], ["F", "4i", 0.3179, 0, 0.0075]], "relaxed_in": "r²SCAN", "starting_structure": "a calculated one from the Materials Project"}, "values": {"static_permittivity": null, "electronic_permittivity": 2.84, "ionic_permittivity": null, "refractive_index": 1.69, "principal_refractive_indices": [1.62, 1.701, 1.733], "birefringence": 0.113, "reflectance_below_the_gap": 0.065, "electronic_polarisability_Å3_per_formula_unit": 18.0, "static_permittivity_tensor": null, "electronic_permittivity_tensor": [[2.95, 0, 0.13], [0, 2.89, 0], [0.13, 0, 2.68]], "born_charges_e": [{"site": "K", "mean": 1.27, "tensor": [[1.17, 0, 0.09], [0, 1.22, 0], [0.08, 0, 1.44]]}, {"site": "Cu", "mean": 2.0, "tensor": [[2.07, -0.22, 0.08], [-0.05, 2.26, -0.48], [0.15, -0.13, 1.66]]}, {"site": "H1", "mean": 1.03, "tensor": [[2.42, 0, 1.01], [0, 0.25, 0], [0.5, 0, 0.43]]}, {"site": "H2", "mean": 0.45, "tensor": [[0.36, 0, -0.04], [0, 0.35, 0], [0.01, 0, 0.66]]}, {"site": "P", "mean": 3.46, "tensor": [[3.75, 0, -0.15], [0, 3.43, 0], [0.17, 0, 3.2]]}, {"site": "O1", "mean": -1.3, "tensor": [[-1.9, 0, -0.23], [0, -1.29, 0], [-0.11, 0, -0.71]]}, {"site": "O2", "mean": -1.59, "tensor": [[-2.23, 0, 0.52], [0, -1.29, 0], [0.37, 0, -1.26]]}, {"site": "O3", "mean": -1.52, "tensor": [[-1.55, 0.63, -0.26], [0.58, -1.81, 0.19], [-0.33, 0.23, -1.2]]}, {"site": "F", "mean": -1.13, "tensor": [[-0.74, 0, -0.2], [0, -0.57, 0], [-0.22, 0, -2.08]]}], "infrared_active_frequencies_cm-1": [-199, 67, 106, 115, 126, 134, 144, 148, 178, 192, 218, 250, 256, 297, 384, 408, 418, 490, 534, 569, 618, 705, 785, 822, 972, 1072, 1119, 1274, 1633, 3596], "permittivity_that_each_adds": null, "other_optical_frequencies_cm-1": [117, 126, 136, 148, 202, 213, 345, 346, 390, 398, 492, 536, 547, 631, 734, 782, 913, 982, 1093, 1115, 3600], "highest_polar_longitudinal_frequency_cm-1": 3607}, "ground_state": {"method": "r²SCAN", "program": "dft", "energy_above_hull_meV_per_atom": 5, "magnetic_order": "antiferromagnetic"}, "notes_on_the_results": {"notes": ["Perturbation theory here doesn't take r²SCAN with spin, so the crystal was relaxed again in PBEsol+U, with a U of 7 eV on Cu. These results are for that crystal, and the structure that is given is the one from which it began. The new cell is 0.1% smaller, and its gap on the k-mesh is 2.18 eV.", "The static permittivity is too unsure to count as a result. A vibration at Γ is imaginary, at 199i cm⁻¹, so in PBEsol+U the crystal would distort, unless zero-point motion or heat holds it. The ions' response holds only at a minimum. Moving the atoms along the vibration at 199i cm⁻¹ would lower the space group to Cm. From the electrons and the real vibrations alone, the static permittivity would be 6.49 along b, and from 5.50 to 9.99 in the plane of a and c, with a mean of 7.33.", "The lowest optical vibration's kinetic energy is 54% Cu, 30% H and 14% O, and the highest one's 94% H.", "By site, the lowest vibration's kinetic energy is 54% Cu, 28% H1 and 11% O1.", "A proton lies in a short hydrogen bond, which harmonic vibrations describe poorly.", "The structure's symmetry forbids piezoelectricity.", "The remaining notes are on the crystal's structure and ground state.", "Without a U, the gap in r²SCAN of a compound with moments on an open d shell can be several times too narrow."]}, "run_times": {"this_property": ["PBEsol+U single point, 4 runs (18 atoms, spin-polarised): from 24 s (36 k-points, light settings) to 44 s (48 k-points) on 4 vCPUs, summing to 2.1 min.", "PBEsol+U single point (18 atoms, 192 k-points, spin-polarised): 39 s on 16 vCPUs (AMD EPYC).", "PBEsol+U search for the lowest filling of the orbitals, 2 runs (18 atoms, 16 k-points, spin-polarised, light settings): 12 to 13 s each on 4 vCPUs (Intel Xeon).", "PBEsol+U relaxation (18 atoms, 48 k-points, spin-polarised, 6 steps): 62 s on 16 vCPUs (AMD EPYC).", "PBEsol+U single point with band energies, 3 runs (18 atoms, 192 k-points, spin-polarised): from 28 s (bands at 34 k-points) to 55 s (bands at 189 k-points) on 16 vCPUs, summing to 2.3 min.", "PBEsol+U DFPT Γ-point phonons, permittivity and Born charges with their ground state (18 atoms, 75 k-points, 144-point k-mesh for the field's response in a reduced basis, spin-polarised): 21 min on 16 vCPUs (AMD EPYC).", "Together these used 6.8 vCPU-hours."]}}